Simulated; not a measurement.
{"formula": "Y2Ru2Zn3", "space_group": "C2/m", "property": "orbital make-up of the electronic states", "method": {"name": "r²SCAN, with Löwdin's projections of the states", "program": "our DFT code", "known_error": "In our tests on 61 crystals, our DFT code and VASP agreed within 0.05 eV on a centre and 1 point on a share nine times in ten, but another choice of orbitals often changes a share by 10 to 60% of itself, and typically moves a centre by 0.1 eV, or by 0.3 for an early metal's d and 0.7 for a metal's p."}, "notes": ["Our DFT code projects the states on free atoms' orbitals, made orthogonal by Löwdin's method, and our own script averages over energy, so counts and shares are approximate.", "A shell's centre is the mean energy of the middle 80% of its filled states, over all its element's atoms, and its marks are the means around their 10% and 90% points. Its count includes its share of the bonds, so a formally empty shell has one too.", "In our tests against measurement (in arXiv:1505.05245 and arXiv:2007.11150), r²SCAN put the d states of Zn and Cd 1.6 to 3.2 eV too high.", "Energies are from the Fermi level, and states are counted down to −12 eV, or −17 for Y 4d and Zn 3d. A shell may have gaps between its marks, so its centre is a mean and needn't be a level. Weight in a distant band can pull a mark far out, and the centre too.", "Densities of states are of both spins, and are converged to about 5%, except beside narrow peaks and in dips. Those at the Fermi level are averaged over about 0.1 eV, so beside a steep edge they take in its tail.", "The rest of the states lies in shells that aren't named, such as most elements' outer s, or in no orbital, as between the atoms. Most metals' empty p shells aren't projected on, so their neighbours' counts and shares take in part of that weight.", "The d shell of Y is wide enough to take in part of the neighbours' states, so its weight in the filled states and at the Fermi level can be too high."], "structure": {"cell": {"a": 10.142, "b": 4.357, "c": 6.235, "beta": 107.6}, "sites": [["Y", "4i", 0.3804, 0, 0.6581], ["Ru", "4i", 0.0884, 0, 0.6756], ["Zn", "2a", 0, 0, 0], ["Zn", "4i", 0.2911, 0, 0.122]], "relaxed_in": "r²SCAN", "starting_structure": "a calculated one from the Alexandria database"}, "values": {"filled_shells": {"Y 4d": {"electrons_per_atom": 2.2, "centre_eV": -2.21, "lower_mark_eV": -5.1, "upper_mark_eV": -0.3}, "Ru 4d": {"electrons_per_atom": 7.6, "centre_eV": -2.33, "lower_mark_eV": -3.8, "upper_mark_eV": -0.7}, "Zn 3d": {"electrons_per_atom": 10.0, "centre_eV": -7.38, "lower_mark_eV": -7.7, "upper_mark_eV": -7.0}}, "states_at_the_fermi_level_per_eV_per_atom": 0.66, "mean_states_per_eV_per_atom_in_ranges_from_the_fermi_level": {"−1.5 to 0 eV": 0.65, "−0.3 to 0 eV": 0.69, "0 to 0.3 eV": 0.67, "0 to 1.5 eV": 0.68}, "shares_at_the_fermi_level_percent": {"Y 4d": 37, "Ru 4d": 36, "Zn 3d": 1, "the rest": 26}, "states_at_the_fermi_level_per_eV_per_atom_of_its_element": {"Y 4d": 0.85, "Ru 4d": 0.83, "Zn 3d": 0.016}}, "ground_state": {"method": "r²SCAN", "program": "our DFT code", "energy_above_hull_meV_per_atom": 78, "magnetic_order": "none"}, "notes_on_the_results": {"notes": ["Within 1.5 eV of the Fermi level the density of states, per eV and atom and averaged over about 0.1 eV, is highest (0.95) at +0.90 eV. Within 1.5 eV of the Fermi level it is lowest (0.45) at −0.50 eV."]}, "run_times": {"this_property": ["Our DFT code, r²SCAN single point with density of states (7 atoms, 486 k-points, 3,179-point k-mesh for the density of states): 36 s on 16 vCPUs (AMD EPYC)."]}}